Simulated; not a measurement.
{"formula": "CsAuBr4", "space_group": "C2/c", "property": "Mössbauer parameters", "of": {"nucleus": "197Au"}, "method": {"name": "r²SCAN+rVV10", "program": "dft", "known_error": "Those of linear gold(I) were 11 to 38% too small, and those of square-planar gold(III) up to 1.9 mm/s off, most of all where the measured one is near zero."}, "notes": ["Spin–orbit coupling is left out, which can move the gradients at and beside Au. In our tests it moved some heavy elements' by next to nothing, and Bi's in Bi₂Se₃ by over half.", "The remaining notes are on the crystal's structure and ground state.", "In our tests on compounds of Rh, Ir, Pd, Pt or Au with oxygen or a halogen, the gap in r²SCAN+rVV10 was typically 30 to 50% narrower than HSE06's, which may itself be too wide."], "values": {"sites": {"Au": {"isomer_shift_mm_per_s": null, "quadrupole_splitting_mm_per_s": 0.5, "Vzz_1e21_V_per_m2": 4.47, "asymmetry": 0.56, "Vzz_axis": "at 89° to its shortest bond (to Br)"}}}, "structure": {"cell": {"a": 13.083, "b": 6.317, "c": 10.392, "beta": 101.01}, "sites": [["Cs", "4e", 0, 0.2354, 0.25], ["Au", "4c", 0.25, 0.25, 0], ["Br", "8f", 0.0617, 0.262, 0.9243], ["Br", "8f", 0.2283, 0.044, 0.6478]], "relaxed_in": "r²SCAN+rVV10", "starting_structure": "a calculated one, made by putting other elements into a structure from the Materials Project or the Crystallography Open Database and relaxing it with the learned potential PET-OMat"}, "ground_state": {"method": "r²SCAN+rVV10", "program": "dft", "energy_above_hull_meV_per_atom": 0, "magnetic_order": "none"}, "notes_on_the_results": {"notes": ["The parameters are for atoms at rest. Velocities are for the γ ray of 77.3 keV. The splitting has the sign of eQVzz, for the ground level's tabulated quadrupole moment Q of +547 mb (Stone, IAEA, INDC(NDS)-0833, 2021).", "At Au the isomer shift comes out as +0.63 mm/s.", "By Löwdin's projections in the DFT code, Au's d orbitals hold 9.36 electrons, and dxy + dx²−y² − (dxz + dyz)/2 − dz² is −0.50, with z along the axis of Vzz. These counts move charge from anions to cations, so they compare only between sites with like neighbours, and to about 0.03 electron. A positive imbalance makes Vzz more positive, but uneven p orbitals, which aren't counted, often outweigh it.", "The isomer shift is against a source in Pt, from the density at the nucleus by a straight line that is fitted to the measured shifts of 12 sites. It misses those by nearly a fifth of their range, so the shift isn't given as a value."]}, "run_times": {"this_property": ["r²SCAN+rVV10 single point with electric field gradients (12 atoms, 100 k-points): 47 s on 4 vCPUs (Intel Xeon).", "r²SCAN+rVV10 single point (12 atoms, 100 k-points): 16 s on 16 vCPUs (Intel Xeon).", "Together these used 7.4 vCPU-minutes."]}}